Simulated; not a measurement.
{"formula": "CaPd(BO3)2", "space_group": "R-3", "property": "Bader charges", "method": {"name": "r²SCAN, with Bader's analysis of the density", "program": "our DFT code", "known_error": "In our tests on over 100 crystals, our DFT code's and VASP's mean charges of an element differed by 0.01 e in the median, and by about 0.3 e at most, in perchlorates, where our DFT code's match a calculation with all the electrons."}, "notes": ["A Bader charge is not an oxidation state: in a salt it's usually smaller, and in an alloy it also counts how the atoms share the space.", "Our own script averages the atoms' charges, and gives any maximum of the density on a bond between two like atoms of a non-metal or metalloid to those atoms.", "The remaining notes are on the crystal's structure and ground state.", "In our tests on compounds of Rh, Ir, Pd, Pt or Au with oxygen or a halogen, the gap in r²SCAN was typically 30 to 50% narrower than HSE06's, which may itself be too wide."], "structure": {"cell": {"a": 4.777, "c": 16.016}, "sites": [["Ca", "3a", 0, 0, 0], ["Pd", "3b", 0, 0, 0.5], ["B", "6c", 0, 0, 0.2341], ["O", "18f", 0.0274, 0.2999, 0.2393]], "relaxed_in": "r²SCAN", "starting_structure": "a calculated one from the Open Quantum Materials Database"}, "values": {"mean_charges_e": {"Ca": 1.66, "Pd": 1.61, "B": 2.41, "O": -1.35}, "mean_basin_volumes_Å3": {"Ca": 11.8, "Pd": 10.7, "B": 1.6, "O": 13.3}}, "ground_state": {"method": "r²SCAN", "program": "our DFT code", "energy_above_hull_meV_per_atom": 20, "magnetic_order": "none"}, "run_times": {"this_property": ["Our DFT code, r²SCAN single point with Bader charges (10 atoms, 432 k-points): 12 s on 4 vCPUs (AMD EPYC)."]}}